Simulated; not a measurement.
{"formula": "SrInBr2Cl", "space_group": "P2_1/m", "property": "effective masses", "method": {"name": "r²SCAN+rVV10 without spin–orbit coupling or phonons, as the bare bands' conductivity masses, averaged over each edge's carriers at 300 K", "program": "The DFT code and BoltzTraP2 26.3.1", "known_error": "We have no test on bands as narrow as its holes', whose masses depend strongly on the functional, and whose real carriers often hop as small polarons, while in our tests the electrons' masses of 12 semiconductors were 8% off HSE06's."}, "notes": ["A carrier's mass is the harmonic mean over directions.", "The distance to the next band is the least at one k-point, among the states within 0.1 eV of the edge.", "Spin–orbit coupling on its heavy atoms can change the masses markedly.", "Coordinates of k are in the reciprocal axes of the conventional cell.", "The remaining notes are on the crystal's structure and ground state.", "The gap of a halide in r²SCAN+rVV10 is typically 25 to 35% too narrow, by our tests."], "structure": {"cell": {"a": 7.595, "b": 4.68, "c": 9.299, "beta": 87.72}, "sites": [["Sr", "2e", 0.2524, 0.25, 0.4279], ["In", "2e", 0.7812, 0.25, 0.0688], ["Br", "2e", 0.3615, 0.25, 0.1078], ["Br", "2e", 0.9795, 0.25, 0.6859], ["Cl", "2e", 0.6397, 0.25, 0.4088]], "relaxed_in": "r²SCAN+rVV10", "starting_structure": "a calculated one from the Alexandria database"}, "values": {"electron_mass_mₑ": 1.2, "electron_masses_by_direction_mₑ": {"along a": 0.5, "along b": 1.9, "normal to the ab plane": 16}, "electron_density_of_states_mass_mₑ": 1.8, "effective_density_of_conduction_states_at_300_K_per_cm3": 6.1e+19, "conduction_bottom_at": "zone-boundary point k = (0.5, 0, 0)", "distance_to_the_next_conduction_band_eV": 0.75, "hole_mass_mₑ": 6.3, "hole_masses_by_direction_mₑ": {"along b": 4.5, "at 4° from a": 5.2, "at 4° from the normal to the ab plane": 16}, "hole_density_of_states_mass_mₑ": 7.2, "effective_density_of_valence_states_at_300_K_per_cm3": 4.9e+20, "valence_top_at": "near k = (0.17, 0.02, 0.13)", "distance_to_the_next_valence_band_eV": 0.22}, "ground_state": {"method": "r²SCAN+rVV10", "program": "dft", "energy_above_hull_meV_per_atom": 66, "magnetic_order": "none"}, "run_times": {"this_property": ["r²SCAN+rVV10 single point with band energies, 5 runs (10 atoms, 32 k-points): from 6 s (bands at 52 k-points) to 24 s (bands at 320 k-points) on 16 vCPUs, summing to 75 s.", "r²SCAN+rVV10 single point with band energies (10 atoms, 32 k-points, bands at 1 k-point): 15 s on 4 vCPUs (Intel Xeon).", "BoltzTraP2, band interpolation and Boltzmann transport (10 atoms, 4 bands, 554 irreducible k-points): 5 s on 4 vCPUs (AMD EPYC).", "Together these used 21 vCPU-minutes."]}}